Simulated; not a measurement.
{"formula": "Ni3Zn", "space_group": "Pm-3m", "property": "electric field gradients and quadrupole couplings", "method": {"name": "r²SCAN", "program": "our DFT code", "known_error": "In our tests on 74 crystals, none a known magnet or with a U, 83 quadrupole couplings lay typically 10% from the measured ones, but small ones can be far off, and in four salts with nearly degenerate d orbitals Fe's Mössbauer splittings were mostly 1.6 to 3 times too large."}, "notes": ["The gradients are for atoms at rest. Vzz is the tensor's principal value of largest size. A coupling is the size of eQVzz/h, for the isotope's tabulated quadrupole moment Q (Stone, IAEA, INDC(NDS)-0833, 2021).", "The gradient at Ni is less sure than the known error says. In our repeats of gradients over 0.3 × 10²¹ V/m² that passed our other checks, our DFT code's and VASP's sizes differed by over a quarter at 17 of 48 sites of Ni and 12 of 44 of Ir, against 4% of all others.", "The gradients are those of the magnetic state, whose order, uneven filling of the orbitals or slight distortion can give a site a gradient or an asymmetry that the structure's symmetry forbids. Where it makes a site's atoms differ, the largest is given. An NQR line leaves out the hyperfine field of that order, which would split it.", "The remaining notes are on the crystal's structure and ground state.", "r²SCAN can give a metal moments that are too large, or that the real one lacks, and can choose the wrong order."], "structure": {"cell": {"a": 3.532}, "sites": [["Ni", "3c", 0, 0.5, 0.5], ["Zn", "1a", 0, 0, 0]], "relaxed_in": "r²SCAN", "starting_structure": "a calculated one from the Open Quantum Materials Database"}, "values": {"sites": {"Ni": {"Vzz_1e21_V_per_m2": -0.49, "asymmetry": 0.0, "Vzz_axis": "along ⟨100⟩", "isotope": "61Ni", "quadrupole_coupling_size_MHz": 1.92, "highest_NQR_line_MHz": 0.961}, "Zn": {"Vzz_1e21_V_per_m2": 0.0}}}, "ground_state": {"method": "r²SCAN", "program": "our DFT code", "energy_above_hull_meV_per_atom": 22, "magnetic_order": "ferromagnetic"}, "notes_on_the_results": {"notes": ["Among the atoms of Ni, Vzz lies along 3 different directions.", "By Löwdin's projections, Ni's d orbitals hold 8.91 electrons, and dxy + dx²−y² − (dxz + dyz)/2 − dz² is +0.07, with z along the axis of Vzz. These counts move charge from anions to cations, so they compare only between sites with like neighbours, and to about 0.03 electron. A positive imbalance makes Vzz more positive, but uneven p orbitals, which aren't counted, often outweigh it."]}, "run_times": {"this_property": ["Our DFT code, r²SCAN single point with electric field gradients (4 atoms, 23,328 k-points, spin-polarised): 33 s on 16 vCPUs (Intel Xeon).", "Our DFT code, r²SCAN single point with electric field gradients (4 atoms, 9,826 k-points, spin-polarised): 54 s on 4 vCPUs (Intel Xeon).", "Our DFT code, r²SCAN single point (4 atoms, 4,394 k-points, spin-polarised): 39 s on 4 vCPUs (Intel Xeon).", "Together these used 15 vCPU-minutes."]}}